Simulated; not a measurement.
{"material": "amorphous As₁₈Se₄₄Te₃₈", "family": "selector and phase-change alloys", "design": {"base": "Se", "second": "As", "second_percent": 18, "third": "Te", "third_percent": 38, "fourth": null, "fourth_percent": 0}, "nominal_atomic_percent": {"As": 18.0, "Se": 44.0, "Te": 38.0}, "method": "A learned potential (a NEP) made 4 melts of about 100 atoms at 1400 K. The DFT code then cooled them on r²SCAN+rVV10's own forces, from 1200 to 300 K at 14 K/ps under 0.3 GPa, at Γ, with large-core PAW datasets, a cutoff of 300 eV, a smearing of 0.15 eV, steps of 10 fs and a loose convergence of the electrons. It then relaxed the atoms and the volume at 0 K, with its usual datasets. The load was chosen to bring six trial glasses near their measured densities when a learned potential cooled them. So fast a quench leaves more disorder than a real glass has, and the composition may really crystallise or unmix. The DFT code calculated the cells in r²SCAN+rVV10 at Γ, without spin. A cell counts as relaxed if no force is over 0.15 eV/Å. A learned potential proposes how the ions follow a strain or a field, and directions in which it slides are pinned. That can leave one cell's modulus a fifth too high. The moduli are Voigt's averages, an upper bound. Neighbours are counted within 0.4 Å of the sum of their covalent radii but not across four-membered rings, and their means are over the atoms. The mean bond length averages each kind of bond's median. The formation energy is from the elements' crystals, in the same build and at the same cutoff but on their own k-meshes, with no correction. The electrons' responses are plain r²SCAN's. ε∞ and the Born charges are by perturbation theory, on a shifted 2×2×2 mesh. The spectrum is the DFT code's, of independent electrons on a 2×2×2 mesh, with the empty bands raised by HSE06's shift. Tauc's line is fitted where α is 100,000 to 400,000 per cm. The index is at 1550 nm, from that spectrum alone. The index leaves out the defects' absorption, below the Tauc gap or under 0.25 eV in r²SCAN. From that cut up to the foot of the range of Tauc's fit, or to 0.2 eV above the cut if that is higher, ε₂ is capped by a curve of Tauc's form, (1 − cut/E)², which is scaled to meet the spectrum there, so that ε₂ falls to zero with no step. That shape is a choice. The index's standard error holds the cut and the cap still. A nearly gapless cell's index can be a fifth from the others'. In plain r²SCAN the mean gap of the cells is 0.76 eV at Γ, but 0.67 eV on the spectrum's mesh, so a gap at Γ can overstate a cell's band gap.", "check_against_measurements": "None of these values has been checked against measurements.", "density_g_per_cm3": {"mean": 4.934, "standard_error": 0.043, "cells": 4}, "youngs_modulus_gpa": null, "refractive_index": {"mean": 3.335, "standard_error": 0.048, "cells": 4}, "static_dielectric_constant": {"mean": 16.438, "standard_error": 1.231, "cells": 4}, "tauc_gap_ev": {"mean": 1.109, "standard_error": 0.042, "cells": 4}, "mean_coordination": {"mean": 2.255, "standard_error": 0.022, "cells": 4}, "mean_bond_length_angstrom": {"mean": 2.551, "standard_error": 0.002, "cells": 4}, "formation_energy_ev_per_atom": {"mean": 0.054, "standard_error": 0.002, "cells": 4}, "reuss_lower_bound_on_youngs_modulus_gpa": null, "neighbours": {"As": {"As": {"number": 0.222, "median_distance_angstrom": 2.517}, "Se": {"number": 2.069, "median_distance_angstrom": 2.422}, "Te": {"number": 0.722, "median_distance_angstrom": 2.659}}, "Se": {"As": {"number": 0.847, "median_distance_angstrom": 2.422}, "Se": {"number": 0.398, "median_distance_angstrom": 2.363}, "Te": {"number": 0.773, "median_distance_angstrom": 2.578}}, "Te": {"As": {"number": 0.342, "median_distance_angstrom": 2.659}, "Se": {"number": 0.895, "median_distance_angstrom": 2.578}, "Te": {"number": 0.934, "median_distance_angstrom": 2.786}}}, "spectrum": {"note": "Near and below the gap it includes the defect states that so fast a quench leaves. There one cell's transition can dominate, and so coarse a mesh can exaggerate it. Points that those lowest transitions dominate are left out.", "photon_energy_ev": [0.1, 1.1, 1.6, 2.1, 2.6, 3.1, 3.6, 4.1], "epsilon_2": [0.0, 0.734, 3.763, 8.914, 11.727, 12.681, 11.637, 10.12]}, "each_cells_hse06_gap_between_levels_at_gamma_ev": [1.391, 1.382, 0.625, 0.991], "hse06_shift_of_the_spectrum_ev": 0.41, "each_cells_refractive_index": [3.193, 3.388, 3.405, 3.35], "notes_on_the_results": {"why_null": "Values of youngs_modulus_gpa and reuss_lower_bound_on_youngs_modulus_gpa that aren't known to be sound are left out.", "remarks": ["HSE06's highest filled and lowest empty levels at Γ may be a defect's.", "HSE06's shift is how much further apart it puts the six levels on each side of the gap, on average, than r²SCAN does.", "Tauc's line is fitted to the cells' mean r²SCAN spectrum of independent electrons, raised by HSE06's shift, where α is 100,000 to 400,000 cm⁻¹.", "The cells that have a spectrum have a mean density of 4.934 g/cm³.", "The index depends on the place and the shape of its cut. With a linear ramp from 0.2 eV below the cut to 0.2 eV above it, in place of the cap, it would be 3.355."]}, "run_times": ["melt and quench on a learned NEP in LAMMPS, and an anneal on PET-MAD-S 1.6, of which only 4 hot melts are used here, 6 runs (100 atoms): 898 to 1,132 s each on 4 vCPUs (AMD EPYC).", "r²SCAN+rVV10 dynamics in the DFT code, for one of a quench's four stages, 16 runs (100 atoms): 174 to 291 s each on one H100.", "r²SCAN+rVV10 relaxation, 4 runs (100 atoms): 203 to 533 s each on 8 vCPUs (Intel Xeon).", "r²SCAN optical spectrum and HSE06 levels in the DFT code, 4 runs (100 atoms): 117 to 503 s each on 16 vCPUs (AMD EPYC, Intel Xeon).", "r²SCAN+rVV10 elastic constants in the DFT code, with the ions' moves proposed by the learned potential PET-MAD-S 1.6, 4 runs (100 atoms): 313 to 774 s each on 16 vCPUs (AMD EPYC, Intel Xeon).", "r²SCAN response to a field in the DFT code, 4 runs (100 atoms): 20 to 34 s each on one H100.", "r²SCAN+rVV10 force constants in the DFT code, along moves proposed by the learned potential PET-MAD-S 1.6, 4 runs (100 atoms): 129 to 480 s each on 16 vCPUs (AMD EPYC, Intel Xeon)."]}